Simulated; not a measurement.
{"formula": "Th2(CN2)N2", "space_group": "I4/mmm", "property": "relaxed structure and formation energy", "method": {"name": "r²SCAN", "program": "our DFT code", "known_error": "On compounds other than oxides and halides in our tests, it missed measured formation enthalpies by 0.06 eV per atom and volumes by 1.6% on average. Its competing phases and elements may have used any of our builds. Put on one zero, their energies agreed within 0.13 meV per atom in nine of ten, but about one magnetic run in fifty ended in another state."}, "notes": ["A learned potential took the relaxation's first steps, and DFT finished it. No distortion of lower symmetry was looked for, except any that an order of spins or orbitals brings, so the crystal may be unstable against one.", "The values with spin–orbit coupling rest on a further run, with no atom moved. All the others leave it out. In our tests on ThN and ThTe, the coupling raised the formation energy by 0.01 eV per atom in our DFT code, but by 0.06 and 0.03 in VASP.", "The hull is built from a list of measured and predicted phases of these elements, in the same method. Most of those were relaxed by a learned potential and then loosely by DFT, which in a few left the potential's cell as it was.", "In our tests the cohesive energies of Th to Cm missed by up to 1 eV per atom.", "A label such as N1 counts that element's sites, in the structure's order.", "The formation energy is relative to fcc Th, graphite and N₂ molecules.", "Thorium has no stable isotope, so this crystal is radioactive.", "The gap in r²SCAN is typically 20 to 30% too narrow, by our tests."], "values": {"formation_energy_eV_per_atom": -1.321, "energy_above_hull_meV_per_atom": 150, "cohesive_energy_eV_per_atom": 6.84, "band_gap_eV": 1.58, "gap_is_direct": false, "least_direct_gap_eV": 1.75, "density_g_per_cm3": 7.66, "volume_Å3_per_atom": 16.48, "magnetic_order": "none", "formation_energy_with_spin_orbit_eV_per_atom": -1.315, "band_gap_with_spin_orbit_eV": 1.54, "least_direct_gap_with_spin_orbit_eV": 1.65, "dimensions_of_bonding": 3, "is_polar": false, "nearest_neighbours_Å": {"C–N": 1.24, "Th–N": 2.3}, "neighbours": {"Th": "8 N (4 at 2.30 and 4 at 3.06 Å) and 8 Th (4 at 3.68 and 4 at 3.89 Å)", "C": "2 N at 1.24 Å (180° apart)", "N1": "4 Th at 2.30 Å", "N2": "1 C at 1.24 Å and 4 Th at 3.06 Å"}, "lowest_mixture_of_other_formulas": [{"formula": "Th3N4", "space_group": "R-3m", "share_of_atoms": 0.5, "formation_energy_eV_per_atom": -1.84, "structure_is_from": "the Materials Project"}, {"formula": "Th(CN2)2", "space_group": "I4/mmm", "share_of_atoms": 0.5, "formation_energy_eV_per_atom": -0.777, "structure_is_from": "our own calculations"}], "energy_above_that_mixture_meV_per_atom": -12}, "structure": {"cell": {"a": 3.887, "c": 15.275}, "sites": [["Th", "4e", 0, 0, 0.3303], ["C", "2a", 0, 0, 0], ["N", "4d", 0, 0.5, 0.25], ["N", "4e", 0, 0, 0.081]], "relaxed_in": "r²SCAN", "before_relaxation": {"source": "a calculated one from the Alexandria database", "space_group": "I4/mmm", "cell": {"a": 3.896, "c": 15.39}, "sites": [["Th", "4e", 0, 0, 0.3299], ["C", "2a", 0, 0, 0], ["N", "4d", 0, 0.5, 0.25], ["N", "4e", 0, 0, 0.081]]}}, "notes_on_the_results": {"notes": ["Through its 8 N, Th shares faces with 4 Th, edges with 4 Th, and corners with 4 Th. That count leaves out C.", "The crystal lies 150 meV per atom above another structure of this formula, one from our own calculations in space group P-3m1. That structure has a formation energy of −1.470 eV per atom and 16.4 Å³ per atom, and is listed with 7 atoms in its primitive cell. On its own mesh of k-points, that structure's gap is 2.4 eV in r²SCAN.", "The relaxed crystal is itself among the listed phases, one from Alexandria.", "No moments survive from a start with parallel spins.", "The band gap is indirect, from a point near k = (0.29, 0.29, 1) to the zone-boundary point k = (0, 0, 1). The least direct gap lies at the zone-boundary point k = (0, 0, 1). Here k is in the reciprocal axes of the conventional cell."]}, "run_times": {"relaxation_and_ground_state": ["The learned potential PET-MAD, first guess at the structure, which DFT may not use (7 atoms): 8 s on 4 vCPUs (AMD EPYC).", "Our DFT code, r²SCAN single point, 3 runs (7 atoms): from 5 s (72 k-points, spin-polarised) to 8 s (400 k-points) on 4 vCPUs (Intel Xeon), summing to 18 s.", "Our DFT code, r²SCAN relaxation (7 atoms, 72 k-points, 7 steps): 8 s on 4 vCPUs (AMD EPYC).", "Our DFT code, r²SCAN single point with band energies, 3 runs (7 atoms, 72 k-points): from 3 s (bands at 11 k-points) to 7 s (bands at 24 k-points) on 4 vCPUs, summing to 15 s.", "Our DFT code, r²SCAN+SOC single point with band energies (7 atoms, 75 k-points, bands at 10 k-points): 9 s on 4 vCPUs (Intel Xeon 6975P-C).", "Together these used 3.9 vCPU-minutes."]}}